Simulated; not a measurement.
{"formula": "CaScCo4", "space_group": "F-43m", "property": "orbital make-up of the electronic states", "method": {"name": "r²SCAN, with Löwdin's projections of the states", "program": "our DFT code", "known_error": "In our tests on 61 crystals, our DFT code and VASP agreed within 0.05 eV on a centre and 1 point on a share nine times in ten, but another choice of orbitals often changes a share by 10 to 60% of itself, and typically moves a centre by 0.1 eV, or by 0.3 for an early metal's d and 0.7 for a metal's p."}, "notes": ["Our DFT code projects the states on free atoms' orbitals, made orthogonal by Löwdin's method, and our own script averages over energy, so counts and shares are approximate.", "A shell's centre is the mean energy of the middle 80% of its filled states, over all its element's atoms, and its marks are the means around their 10% and 90% points. Its count includes its share of the bonds, so a formally empty shell has one too.", "Energies are from the Fermi level, and states are counted down to −12 eV, or −17 for Sc 3d. A shell may have gaps between its marks, so its centre is a mean and needn't be a level. Weight in a distant band can pull a mark far out, and the centre too.", "Densities of states are of both spins, and are converged to about 5%, except beside narrow peaks and in dips. Those at the Fermi level are averaged over about 0.1 eV, so beside a steep edge they take in its tail.", "The rest of the states lies in shells that aren't named, such as most elements' outer s, or in no orbital, as between the atoms. Most metals' empty p shells aren't projected on, so their neighbours' counts and shares take in part of that weight.", "The empty d shell of Ca is projected on for the shares, and not for the counts.", "The d shells of Ca and Sc are wide enough to take in part of the neighbours' states, so their weight in the filled states and at the Fermi level can be too high.", "The remaining notes are on the crystal's structure and ground state.", "r²SCAN puts the magnetic metals Cr, Fe and Co too low in energy beside many of their compounds, so one that has been made can seem unstable, most of all where that element is among its competing phases.", "r²SCAN can give a metal moments that are too large, or that the real one lacks, and can choose the wrong order."], "values": {"filled_shells": {"Sc 3d": {"electrons_per_atom": 2.0, "centre_eV": -2.04, "lower_mark_eV": -4.2, "upper_mark_eV": -0.6}, "Co 3d": {"electrons_per_atom": 7.8, "centre_eV": -2.52, "lower_mark_eV": -4.0, "upper_mark_eV": -1.0}}, "states_at_the_fermi_level_per_eV_per_atom": 1.18, "mean_states_per_eV_per_atom_in_ranges_from_the_fermi_level": {"−1.5 to 0 eV": 0.94, "−0.3 to 0 eV": 0.76, "0 to 0.3 eV": 1.1, "0 to 1.5 eV": 1.0}, "shares_at_the_fermi_level_percent": {"Co 3d": 84, "Sc 3d": 5, "Ca 3d": 3, "the rest": 7}, "states_at_the_fermi_level_per_eV_per_atom_of_its_element": {"Ca 3d": 0.22, "Sc 3d": 0.36, "Co 3d": 1.49}}, "structure": {"cell": {"a": 7.045}, "sites": [["Ca", "4a", 0, 0, 0], ["Sc", "4c", 0.25, 0.25, 0.25], ["Co", "16e", 0.6241, 0.6241, 0.6241]], "relaxed_in": "r²SCAN", "starting_structure": "a calculated one from the Alexandria database"}, "ground_state": {"method": "r²SCAN", "program": "our DFT code", "energy_above_hull_meV_per_atom": 127, "magnetic_order": "ferrimagnetic"}, "notes_on_the_results": {"notes": ["Within 1.5 eV of the Fermi level the density of states, per eV and atom and averaged over about 0.1 eV, is highest (1.44) at −1.25 eV. Within 1.5 eV of the Fermi level it is lowest (0.49) at −0.40 eV."]}, "run_times": {"this_property": ["Our DFT code, r²SCAN single point with density of states, 2 runs (6 atoms, 9×9×9 k-mesh, 16×16×16 k-mesh for the density of states, spin-polarised): 64 to 66 s each on 4 vCPUs (AMD EPYC).", "Of these, the runs added for the analysis of the shells (methods run: r²SCAN) used 4.4 vCPU-minutes.", "Of these, the runs added for the analysis of the Fermi level (methods run: r²SCAN) used 4.3 vCPU-minutes.", "A calculation may also rest on runs that weren't added for it."]}}